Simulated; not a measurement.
{"formula": "C16H20CoN14S2", "space_group": "P-1", "property": "Bader charges", "method": {"name": "r²SCAN+rVV10, with Bader's analysis of the density", "program": "our DFT code", "known_error": "In our tests on over 100 crystals, our DFT code's and VASP's mean charges of an element differed by 0.01 e in the median, and by about 0.3 e at most, in perchlorates, where our DFT code's match a calculation with all the electrons."}, "notes": ["Sites are numbered by element in the order of the structure's list, and are given only where an element's atoms differ by 0.05 e or more.", "A Bader charge is not an oxidation state: in a salt it's usually smaller, and in an alloy it also counts how the atoms share the space.", "Our own script averages the atoms' charges, and gives any maximum of the density on a bond between two like atoms of a non-metal or metalloid to those atoms.", "The remaining notes are on the crystal's structure and ground state.", "Without a U, the gap in r²SCAN+rVV10 of a compound with moments on an open d shell can be several times too narrow.", "r²SCAN+rVV10 can choose the wrong magnetic order, or give one to a crystal that really has none."], "caution": "The crystal's structure or ground state is in some doubt; see the notes after the results.", "values": {"mean_charges_e": {"Co": 1.4, "C": 0.69, "N": -1.05, "H": 0.1, "S": 0.15}, "charges_of_unlike_sites_e": {"C1": 1.06, "C2": 0.5, "C3": 1.07, "C4": 0.02, "C5": 1.07, "C6": 0.35, "C7": 0.34, "C8": 1.06, "N1": -1.45, "N2": -1.3, "N3": -0.75, "N4": -0.89, "N5": -1.3, "N6": -0.73, "N7": -0.9, "H1": 0.14, "H2": 0.03, "H3": 0.04, "H4": 0.17, "H5": 0.18, "H6": 0.08, "H7": 0.08, "H8": 0.09, "H9": 0.05, "H10": 0.12}, "mean_basin_volumes_Å3": {"Co": 9.2, "C": 8.7, "N": 13.6, "H": 6.1, "S": 33.7}}, "structure": {"cell": {"a": 7.621, "b": 8.344, "c": 9.677, "alpha": 77.61, "beta": 72.36, "gamma": 67.26}, "sites": [["Co", "1a", 0, 0, 0], ["C", "2i", 0.1395, 0.3248, 0.8618], ["C", "2i", 0.168, 0.0296, 0.2464], ["C", "2i", 0.1742, 0.1763, 0.6977], ["C", "2i", 0.2267, 0.4906, 0.4013], ["C", "2i", 0.3408, 0.69, 0.8479], ["C", "2i", 0.3516, 0.3383, 0.4877], ["C", "2i", 0.3507, 0.5466, 0.2577], ["C", "2i", 0.4632, 0.7916, 0.9624], ["N", "2i", 0.082, 0.0702, 0.1543], ["N", "2i", 0.1041, 0.1859, 0.8404], ["N", "2i", 0.2255, 0.4013, 0.741], ["N", "2i", 0.2469, 0.3044, 0.6374], ["N", "2i", 0.2915, 0.8144, 0.9323], ["N", "2i", 0.3865, 0.339, 0.0976], ["N", "2i", 0.4678, 0.4022, 0.1702], ["H", "2i", 0.1076, 0.365, 0.9682], ["H", "2i", 0.1157, 0.4535, 0.3798], ["H", "2i", 0.1529, 0.6038, 0.4633], ["H", "2i", 0.1729, 0.0825, 0.6368], ["H", "2i", 0.2448, 0.6631, 0.8009], ["H", "2i", 0.2571, 0.6481, 0.1938], ["H", "2i", 0.4015, 0.2181, 0.4372], ["H", "2i", 0.4535, 0.5971, 0.2755], ["H", "2i", 0.4806, 0.362, 0.4932], ["H", "2i", 0.4757, 0.8696, 0.0322], ["S", "2i", 0.2912, 0.9674, 0.37]], "relaxed_in": "r²SCAN+rVV10", "starting_structure": "a measured one from the Crystallography Open Database"}, "ground_state": {"method": "r²SCAN+rVV10", "program": "our DFT code", "energy_above_hull_meV_per_atom": 216, "magnetic_order": "ferromagnetic", "kind_of_order_is_decided_in_this_method": false}, "notes_on_the_results": {"notes": ["The remaining notes are on the crystal's structure and ground state.", "Its volume ends 6% smaller than in the measured structure from which it began. The calculation leaves out thermal and zero-point expansion.", "The magnetic order is undecided, since the lowest states are too close to rank with confidence. The spins lie 7.6 Å or more apart and hardly couple, so they would be paramagnetic at all but the lowest temperatures."]}, "run_times": {"this_property": ["Our DFT code, r²SCAN+rVV10 single point with Bader charges (53 atoms, 80 k-points, spin-polarised): 2.9 min on 16 vCPUs (AMD EPYC)."]}}